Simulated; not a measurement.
{"formula": "Ca2Al2O5", "space_group": "Fmmm", "property": "point defect", "of": {"defect": "interstitial Ca"}, "method": {"name": "r²SCAN supercell at one k-point, searched from several starting structures in PBEsol, relaxed in VASP, given its energies by single points in our DFT code, corrected for its size, and set against HSE06's band edges", "program": "VASP 6.6.1 for the supercells' structures, with our DFT code for their energies, our DFT code for the band edges and the permittivity, and pydefect 0.10.1 for the correction", "known_error": "This sort of defect wasn't checked systematically, but donors' levels deeper than 0.1 eV were 0.4 eV from measured ones on average, and anion vacancies' 0.6 eV; formation energies were 0.5 eV off for Schottky and Frenkel pairs, nearly all in halides, and a like calculation of neutral oxygen vacancies was 0.8 eV off. All those tests but the oxygen vacancies' had VASP's energies for the supercells, and not our DFT code's. The cells weren't relaxed again in our DFT code, which would usually change the energies only slightly."}, "notes": ["Charges from +2 to 0 were calculated, in a supercell of 90 atoms whose images lie 11.0 Å apart. There, at one mean-value k-point, away from Γ, VASP relaxed seven defect structures with PBEsol, and then, with r²SCAN, the best at each charge that the defect held. A relaxation stops, often at its first step in the second functional, once it is predicted to gain under 4 meV more in the first or 8 meV in the second, and that gain is counted. One that runs out of steps may have up to 50 meV left. The size correction (after Kumagai and Oba) uses a static permittivity of 9.8 to 11.7 by axis.", "Only its likeliest places were calculated, so a lower one may have been missed. Only the nearest neighbours are listed, so longer bonds may be left out. HSE06 often makes so wide a gap too narrow, by a few tenths of an eV or, in the widest, by over 2 eV, so levels may lie further from one edge or both than is given, and one just inside the true gap may be missed. The edges' error also passes into the formation energies of charged states, and of those with a shallow or localised carrier.", "The remaining notes are on the crystal's structure and ground state.", "The crystal lies 28 meV per atom above another structure of this formula, a measured one (COD 9002389) in space group Ima2.", "The gap in r²SCAN is typically 20 to 30% too narrow, by our tests."], "caution": "Some of these results are doubtful; see the notes after them.", "structure": {"cell": {"a": 7.439, "b": 7.616, "c": 14.447}, "sites": [["Ca", "16m", 0, 0.227, 0.1437], ["Al", "8d", 0.25, 0, 0.25], ["Al", "8g", 0.3232, 0, 0], ["O", "8f", 0.25, 0.25, 0.25], ["O", "8h", 0, 0.3356, 0], ["O", "8i", 0, 0, 0.2619], ["O", "16n", 0.2185, 0, 0.1082]], "relaxed_in": "r²SCAN", "starting_structure": "a calculated one from the Alexandria database"}, "values": {"host_band_gap_eV": 5.16, "stable_charges": [2, 0], "further_charges_may_be_stable": true, "transition_levels": [{"charges": "+2/0", "above_valence_band_eV": 4.57, "below_conduction_band_eV": 0.58}], "formation_energy_with_fermi_level_at_valence_band_top_eV": {"+2": -4.54, "0": 4.6}, "formation_energy_with_fermi_level_in_mid_gap_eV": 0.61, "growth_for_these_energies": {"favours_the_defect": "most", "chemical_potentials_from_elements_at_0_K_eV": {"Ca": -0.9}, "in_equilibrium_with": ["the phases into which the crystal would decompose, in its place", "solid CaO from the Materials Project", "solid Ca₅Al₆O₁₄ from the Materials Project", "solid Ca₆Al₇O₁₆ from the Materials Project"]}, "opposite_growth": {"chemical_potentials_from_elements_at_0_K_eV": {"Ca": -5.34}, "in_equilibrium_with": ["the phases into which the crystal would decompose, in its place", "O₂ gas at 1000 K and 1 bar", "solid CaO from the Materials Project"], "adds_to_formation_energy_eV": 4.43}}, "ground_state": {"method": "r²SCAN", "program": "our DFT code", "energy_above_hull_meV_per_atom": 28, "magnetic_order": "none"}, "notes_on_the_results": {"notes": ["Aligned by the mean electrostatic potential, HSE06's valence-band top lies 0.80 eV below r²SCAN's, and its conduction-band bottom 0.19 eV above r²SCAN's, whose gap is 4.16 eV with the supercell's settings. Unless it is said below, a deep level stays put while those edges move, so its depth changes by that edge's shift.", "The formation energies and levels are from single points in our DFT code with r²SCAN, at the same k-point, on the structures that VASP relaxed: the perfect cell's and the defect's at charges of +2, +1 and 0. The elements' energies are our DFT code's too, as the chemical potentials are. The structures, the spins, the orbitals that decide which states count and the trapped electron's binding are VASP's. So are r²SCAN's own gap and band edges above.", "The level (+2/0) is where those two charges cross, but the charge +1 may be stable between them, since the search for a trapped electron found only one that has at most a quarter of its orbital on any one atom, and whose depth this method can't give. The charge of 0 may not be stable at all, since the state at a charge of +1 may lie lower.", "At a charge of +2, it has 6 O at 2.24 to 2.42 Å and 2 Al at 2.68 Å. At a charge of 0, it has 6 O at 2.26 to 2.45 Å and 2 Al at 2.59 to 2.72 Å.", "These energies put the crystal 26 meV per atom above its competing phases of other formulas, which is within the functional's error, so it is taken as level with them, which narrows the chemical potentials' range or fixes them. From its element at 0 K, whatever else that would form, it costs 0.90 eV less.", "No run was made at a negative charge, since the search stops where PBEsol shows no level of the defect's own for more electrons, so such a state isn't ruled out.", "These further numbers aren't settled. A state at a charge of +1 isn't counted, since a carrier might trap itself more deeply. If it is counted, then by r²SCAN's own states, at +2, +1 and 0, the metastable (+2/+1) lies 0.51 eV below the conduction-band bottom. At a charge of +1 the search for a trapped electron found one that is bound by 1.03 eV, but only 10% of it lies on its leading atom. The distortion that traps the electron costs 1.77 eV, so that its light would peak at 2.35 eV.", "O₂ is taken as no richer than at 1000 K and 1 bar, and all else is at 0 K. With the Fermi level less than 2.27 eV above the valence-band top its energy is below zero, so it would form until it had pushed the Fermi level back."]}, "run_times": {"this_property": ["Our DFT code, r²SCAN single point (18 atoms, 45 k-points): 8 s on 4 vCPUs (AMD EPYC).", "Our DFT code, HSE06 single point (18 atoms, 32 k-points): 25 s on 16 vCPUs (AMD EPYC).", "Our DFT code, r²SCAN single point with band energies (18 atoms, 96 k-points, bands at 4 k-points): 15 s on 4 vCPUs (AMD EPYC).", "Our DFT code, r²SCAN DFPT Γ-point phonons, permittivity and Born charges with their ground state (18 atoms, 45 k-points, further k-points of its own for the field's response): 24 s on 16 vCPUs (AMD EPYC).", "pydefect, finite-size charge corrections, 12 runs: 2 to 4 s each on 4 vCPUs (AMD EPYC), summing to 30 s.", "Our DFT code, r²SCAN single point, 4 runs (1 k-point): from 25 s (91 atoms, charged cell) to 48 s (91 atoms, spin-polarised, charged cell) on 4 vCPUs (Intel Xeon), summing to 2.4 min.", "Its runs, timed or not, include those on the perfect crystal, and any on an element, but not those behind its hull of competing phases."]}}